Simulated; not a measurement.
{"material": "W(110) on ZrN(110) (rock salt structure)", "family": "metal films on conducting carbides and nitrides", "design": {"metal": "W(110)", "substrate": "ZrN(110)"}, "interface": "W(110) on ZrN(110) (rock salt structure)", "metal_structure": "bcc", "model": "A clean film on a clean face, at 0 K. It is strained to a common cell with at least six of its atoms to a layer, and never to a smaller one or a multiple of that, even where the two lattices match, so it usually meets the face at many different sites. The work of adhesion is the work to part them, or twice the metal's surface energy if that is less. The contact angle follows from it by the Young–Dupré equation.", "method": "r²SCAN+rVV10 with PAW at 450 eV, in the DFT code. The learned potential PET-MAD searched for the face's reconstruction and the film's placing, and DFT relaxed the lowest that it found, with the ceramic's lower half held and the film's outer layers rigid. There is no dipole correction. Each material's crystal and surface energy, and an insulator's band edges, were calculated once beforehand, and aren't among this design's timed runs.", "check_against_measurements": {"summary": "The work of adhesion was compared with published wetting, mostly read at second hand (Samsonov 1980, Xiao 1996, Nicholas 1998, Frage 2002, and others). Nearly all is of liquid drops, whose works were divided by 0.78, the median ratio of the liquids' measured tensions to the calculated surface energies. Only six pairs on these crystals were scored, too few for a verdict. Changes between Ag, Cu, Co and Ni on TiN were 0.89 J/m² off, against 1.68 for predicting none. The one change of substrate was 2.7 J/m² off, against a single doubtful angle for Co on ZrN, so the least change is supported only for a change of metal. On TiN and TiC, Ag, Cu, Co and Sn came out 0.5 to 1.2 J/m² too high. Pairs that reacted in the laboratory or were disputed were left out, though some are allowed here, such as Co on TiC. The angle was not scored, and the height is unchecked. Those six are all on the rock salt structure. Two that were found later, Cu on Mo₂C and Ag on Ti₂SnC, were missed by 0.1 and 0.2 J/m². The second was calculated to wet fully, so its value is just twice silver's surface energy. The other structures are unchecked, as are films of Sb, Bi and compounds.", "properties": {"work of adhesion": {"bar": "missed, with an error in a change of 1.30 J/m² where at most 0.45 was allowed, on 4 independent changes where 8 were needed", "least_change_taken_as_resolved": "1.5 J/m²"}}}, "work_of_adhesion_J_per_m2": 4.08, "work_to_part_J_per_m2": 4.08, "work_to_part_before_sides_relax_J_per_m2": 4.53, "work_to_part_by_PET_MAD_J_per_m2": 3.57, "given_back_as_sides_relax_J_per_m2": {"film": 0.35, "ceramic": 0.11}, "contact_angle_degrees": 88, "metal_surface_energy_J_per_m2": 3.91, "ceramic_surface_energy_mean_of_both_faces_J_per_m2": 3.06, "first_layer_above_highest_ceramic_atom_angstrom": 2.15, "first_layer_to_nearest_ceramic_atom": {"W–Zr": {"least_angstrom": 2.77, "mean_angstrom": 2.84, "film_atoms": 6, "film_atoms_near_the_least": 6, "near_means_within_angstrom": 0.35}, "W–N": {"least_angstrom": 2.14, "mean_angstrom": 2.72, "film_atoms": 6, "film_atoms_near_the_least": 2, "near_means_within_angstrom": 0.35}}, "in_the_top_angstrom_of_a_cell_of_the_bare_face": "1 N and 1 Zr", "area_angstrom2": 44.4, "film_principal_strains": [0.0238, 0.0238], "angle_as_laid_between_film_shortest_in_plane_bond_and_face_shortest_repeat_degrees": 15.8, "k_mesh": [5, 3, 1], "structure_relaxed_by_PET_MAD": {"cell_angstrom": [[3.237, 4.577, 0.0], [-6.473, 4.577, 0.0], [0.0, 0.0, 27.901]], "elements": ["Zr", "Zr", "Zr", "N", "N", "N", "Zr", "Zr", "Zr", "N", "N", "N", "Zr", "Zr", "Zr", "N", "N", "N", "Zr", "Zr", "Zr", "N", "N", "N", "Zr", "Zr", "Zr", "N", "N", "N", "Zr", "Zr", "Zr", "N", "N", "N", "W", "W", "W", "W", "W", "W", "W", "W", "W", "W", "W", "W", "W", "W", "W", "W", "W", "W", "W", "W", "W", "W", "W", "W"], "positions_angstrom": [[-1.617, 6.868, 5.529], [1.619, 2.29, 5.529], [-1.617, 2.29, 5.529], [-1.617, 4.578, 5.5], [-4.854, 4.578, 5.5], [1.619, 4.578, 5.5], [-3.235, 4.578, 6.931], [-6.472, 4.578, 6.931], [0.001, 4.578, 6.931], [-3.236, 6.867, 6.994], [0.001, 2.29, 6.994], [-3.236, 2.29, 6.994], [-1.618, 6.866, 8.634], [1.618, 2.289, 8.634], [-1.618, 2.289, 8.634], [-1.618, 4.577, 8.634], [-4.855, 4.577, 8.634], [1.618, 4.577, 8.634], [-3.239, 4.579, 10.262], [-0.007, 0.009, 10.257], [0.0, 4.572, 10.257], [-3.247, 6.866, 10.285], [-0.0, 2.29, 10.282], [-3.228, 2.291, 10.285], [-1.625, 6.868, 11.924], [-4.874, 6.864, 11.977], [-1.612, 2.293, 11.974], [-1.645, 4.58, 11.888], [-4.833, 4.574, 11.887], [1.615, 4.576, 11.874], [-3.241, 4.576, 13.516], [0.003, -0.026, 13.413], [-0.013, 4.606, 13.413], [-3.203, 6.892, 13.478], [-0.002, 2.289, 13.613], [-3.274, 2.265, 13.478], [-3.016, 7.163, 15.599], [-1.414, 9.493, 15.932], [-4.068, 10.359, 15.768], [-6.701, 11.156, 15.598], [-5.652, 7.957, 15.769], [-5.066, 13.403, 15.933], [-2.414, 5.748, 17.968], [-0.832, 7.992, 17.968], [-3.532, 8.774, 17.955], [-6.184, 9.54, 17.954], [-1.885, 11.086, 17.98], [-4.598, 11.807, 17.98], [-2.972, 7.249, 20.166], [-1.354, 9.538, 20.166], [-4.051, 10.301, 20.166], [-6.748, 11.063, 20.166], [-5.67, 8.012, 20.166], [-5.13, 13.352, 20.166], [-2.433, 5.723, 22.401], [-0.815, 8.012, 22.401], [-3.512, 8.775, 22.401], [-6.209, 9.538, 22.401], [-1.894, 11.063, 22.401], [-4.591, 11.826, 22.401]]}, "structure_relaxed_by_DFT": {"cell_angstrom": [[3.237, 4.577, 0.0], [-6.473, 4.577, 0.0], [0.0, 0.0, 27.901]], "elements": ["Zr", "Zr", "Zr", "N", "N", "N", "Zr", "Zr", "Zr", "N", "N", "N", "Zr", "Zr", "Zr", "N", "N", "N", "Zr", "Zr", "Zr", "N", "N", "N", "Zr", "Zr", "Zr", "N", "N", "N", "Zr", "Zr", "Zr", "N", "N", "N", "W", "W", "W", "W", "W", "W", "W", "W", "W", "W", "W", "W", "W", "W", "W", "W", "W", "W", "W", "W", "W", "W", "W", "W"], "positions_angstrom": [[-1.617, 6.868, 5.529], [1.619, 2.29, 5.529], [-1.617, 2.29, 5.529], [-1.617, 4.578, 5.5], [-4.854, 4.578, 5.5], [1.619, 4.578, 5.5], [-3.235, 4.578, 6.931], [-6.472, 4.578, 6.931], [0.001, 4.578, 6.931], [-3.236, 6.867, 6.994], [0.001, 2.29, 6.994], [-3.236, 2.29, 6.994], [-1.618, 6.866, 8.634], [1.618, 2.289, 8.634], [-1.618, 2.289, 8.634], [-1.618, 4.577, 8.634], [-4.855, 4.577, 8.634], [1.618, 4.577, 8.634], [-3.238, 4.576, 10.26], [-0.005, 0.012, 10.266], [0.002, 4.564, 10.266], [-3.243, 6.866, 10.273], [-0.002, 2.288, 10.269], [-3.233, 2.286, 10.273], [-1.622, 6.865, 11.915], [-4.88, 6.874, 11.949], [-1.6, 2.279, 11.948], [-1.648, 4.581, 11.861], [-4.83, 4.571, 11.861], [1.616, 4.576, 11.854], [-3.24, 4.576, 13.446], [0.01, -0.014, 13.382], [-0.016, 4.59, 13.382], [-3.2, 6.899, 13.423], [-0.002, 2.288, 13.558], [-3.278, 2.254, 13.423], [-3.013, 7.145, 15.539], [-1.399, 9.52, 15.86], [-4.072, 10.355, 15.732], [-6.704, 11.165, 15.539], [-5.646, 7.955, 15.732], [-5.083, 13.365, 15.861], [-2.397, 5.739, 17.893], [-0.846, 7.994, 17.893], [-3.53, 8.766, 17.882], [-6.187, 9.544, 17.882], [-1.881, 11.08, 17.904], [-4.599, 11.808, 17.904], [-2.97, 7.248, 20.088], [-1.352, 9.537, 20.088], [-4.049, 10.3, 20.088], [-6.746, 11.063, 20.088], [-5.668, 8.011, 20.088], [-5.128, 13.351, 20.088], [-2.431, 5.723, 22.323], [-0.813, 8.011, 22.323], [-3.51, 8.774, 22.323], [-6.207, 9.537, 22.323], [-1.892, 11.063, 22.323], [-4.589, 11.826, 22.323]]}, "run_times": ["search of a film's placings with PET-MAD (60 atoms): 55 s on 16 vCPUs (AMD EPYC).", "r²SCAN+rVV10 relaxation of a slab, 5 runs (24 to 60 atoms): 35 to 270 s each on 16 vCPUs (AMD EPYC, Intel Xeon)."]}